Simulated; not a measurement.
{"material": "P6₃/mmc Nb₂GaC(0001) on P6₃/mmc Pm(0001)", "family": "joints between two conductors", "design": {"substrate": "Pm", "film": "Nb2GaC", "fit": 1}, "method": "One abrupt interface between two stoichiometric slabs in vacuum, at 0 K, with the film strained to the substrate. Indices are on the axes of each space group's standard setting. Each crystal was relaxed beforehand in r²SCAN+rVV10 in VASP. The learned potential PET-MAD ranked its faces and endings, and with D3 chose the arrangement, and but for magnetic metals and some other magnets set the film's thinning and inner displacements and each slab's far face, which DFT holds as they are. r²SCAN+rVV10 in our DFT code (PAW, 480 eV, dipole correction) relaxed up to 6 Å on each side of the interface, and the same atoms of each slab alone, for up to three pairs of endings. The values are those of the pair with the highest work of separation less the cost of its two cuts, which is the potential's less what the bare slabs gain in DFT.", "check_against_measurements": {"summary": "The works were compared with published values for 30 pairs. The 6 pairs of solid elements, whose values rest on estimated surface energies, were 0.27 J/m² off (root mean square), but the 24 of a metal on a carbide, nitride or boride, mostly measured as liquid drops and then raised by 28% (the median by which the solid metals' calculated surface energies exceed their liquids' measured surface tensions), were 1.3 J/m² too high on average, and their differences hardly beat predicting none (1.15 against 1.26 J/m²). The work functions of 41 faces, nearly all of elements, were 0.31 eV off, and 0.11 eV too low on average. Works between other compounds, and the distance, are unchecked. About a fifth of the library was added after this comparison: most of its magnets, ordered alloys and semimetals, every crystal of over 24 atoms, and those with Pr, Nd or a noble gas.", "properties": {"work of separation": {"bar": "missed, with an error in a change of 1.18 J/m², against a bar of 0.45 and 1.44 for predicting no change", "least_change_taken_as_resolved": "1.45 J/m²"}, "contact potential": {"bar": "missed, with an error in a change of 0.41 eV, against a bar of 0.30 and 0.82 for predicting no change", "least_change_taken_as_resolved": "0.45 eV"}}}, "warnings": ["The 4f electrons of Pm are held in the core, as for a trivalent atom, by pslibrary's PAW files with an added f projector that was set by agreement with VASP.", "Nothing tests how far the two crystals would react in time, or whether this interface could be grown. Other faces, endings or oxygen contents can give very different values."], "substrate": {"formula": "Pm", "space_group": "P6_3/mmc", "lattice_lengths_A": [3.66, 3.66, 11.747], "face": "(0001)", "cells_in_the_ending": 1, "outer_planes_before_relaxing": "Pm, Pm at 2.9 Å", "bare_work_function_eV": 3.35}, "film": {"formula": "Nb2GaC", "space_group": "P6_3/mmc", "lattice_lengths_A": [3.126, 3.126, 13.54], "face": "(0001)", "cells_in_the_ending": 1, "outer_planes_before_relaxing": "Ga, Nb at 2.2 Å", "on_the_relaxed_bare_face": "each element's outermost atom lies at a depth of 0.0 Å for Ga, 2.1 Å for Nb and 3.3 Å for C", "note": "The lattice lengths are the unstrained crystal's, and the bare levels the strained film's.", "bare_work_function_eV": 4.3}, "fit": "4 cells of Nb₂GaC(0001) on 3 of Pm(0001), with [2-1-10] along [1-100], in 34.8 Å² and 44 atoms; the film is strained by +1.4% and +1.4% in the plane and −1.3% along its normal", "values": {"work_of_separation_J_per_m2": 3.19, "shortest_distance_across_A": 2.96, "contact_potential_eV": 0.95}, "standard_errors": {}, "definitions": {"work_of_separation_J_per_m2": "The energy to part the interface into two relaxed slabs, with the film still strained.", "shortest_distance_across_A": "The shortest distance between an atom of the substrate and one of the film.", "contact_potential_eV": "The film's work function less the substrate's, on the bare faces that join."}, "search": ["the learned potential PET-MAD, with D3's dispersion, relaxed 32 placings of 2 pairs of endings, and has a work of separation of 2.73 J/m² for this one", "Pm ends, before relaxing and in one cell of its face, in Pm, Pm at 2.9 Å", "Nb₂GaC ends, before relaxing and in one cell of its face, in Ga, Nb at 2.2 Å", "the potential has no spin, and was given La in place of Pm"], "other_endings": ["in the same DFT with Nb₂GaC ending in Nb, C at 1.2 Å, Nb at 2.5 Å, which ranks 0.25 J/m² behind: contact potential +1.39 eV and work of separation 2.90 J/m², with a bare work function of 4.74 eV for Nb₂GaC and Nb–Pm nearest across (its joined cell's furthest atom, of Pm, moved 2.04 Å; less sure, for a rearranged joined cell)"], "bonding": "shortest distance across 2.96 Å (Ga–Pm, the film's atom first); contacts within 1.17 times their covalent radii and 0.7 Å of both atoms' shortest: Ga–Pm 34.5 per nm² at 2.96–3.53 Å", "structure": {"cell_A": [[0.0, 6.34, 0.0], [-5.491, -3.17, 0.0], [0.0, 0.0, 35.84]], "symbols": "Pm Pm Pm Pm Pm Pm Pm Pm Pm Pm Pm Pm Nb C Nb Ga Nb C Nb Ga Nb C Nb Ga Nb C Nb Ga Nb C Nb Ga Nb C Nb Ga Nb C Nb Ga Nb C Nb Ga", "substrate_atoms": 12, "positions_from_the_learned_potential_A": [[-3.65, 2.11, 6.59], [-3.64, -0.01, 9.45], [-1.74, 1.1, 12.8], [-3.83, -0.31, 15.53], [-5.48, -1.06, 6.59], [-5.47, 3.16, 9.45], [-3.78, 3.88, 12.42], [-5.1, 2.96, 15.69], [-1.82, 5.28, 6.59], [-1.81, 3.16, 9.45], [-0.36, 4.3, 12.48], [-1.82, 3.45, 15.72], [-1.79, 1.04, 29.25], [-2.7, -0.54, 28.1], [-0.87, 5.8, 26.92], [-1.79, 1.04, 24.78], [-0.87, 5.79, 22.63], [-2.69, -0.57, 21.44], [-1.79, 1.04, 20.3], [-1.47, -0.58, 18.07], [-1.79, 4.21, 29.25], [-2.7, 2.63, 28.1], [-0.87, 2.63, 26.92], [-1.79, 4.21, 24.78], [-0.87, 2.63, 22.64], [-2.74, 2.63, 21.44], [-1.79, 4.16, 20.23], [-0.5, 2.06, 18.07], [-4.53, -0.54, 29.25], [-5.45, -2.13, 28.1], [-3.62, 4.21, 26.92], [-4.53, -0.54, 24.78], [-3.62, 4.21, 22.63], [-5.44, -2.1, 21.44], [-4.49, -0.52, 20.23], [-3.59, 4.19, 18.13], [-4.53, 2.63, 29.25], [-5.45, 1.04, 28.1], [-3.62, 1.04, 26.92], [-4.53, 2.63, 24.78], [-3.63, 1.04, 22.64], [-5.45, 1.04, 21.42], [-4.58, 2.66, 20.21], [-3.43, 1.46, 18.05]], "relaxed_positions_A": [[-3.65, 2.11, 6.59], [-3.64, -0.01, 9.45], [-1.85, 1.07, 12.42], [-3.81, -0.13, 15.42], [-5.48, -1.06, 6.59], [-5.47, 3.16, 9.45], [-3.64, 4.25, 12.36], [-5.32, 3.14, 15.33], [-1.82, 5.28, 6.59], [-1.81, 3.16, 9.45], [0.01, 4.21, 12.39], [-1.87, 3.36, 15.38], [-1.82, 0.96, 28.98], [-2.73, -0.62, 27.83], [-0.9, 5.72, 26.66], [-1.82, 0.96, 24.51], [-0.9, 5.7, 22.38], [-2.71, -0.65, 21.18], [-1.81, 0.96, 20.05], [-1.39, -0.7, 17.78], [-1.82, 4.13, 28.98], [-2.73, 2.55, 27.83], [-0.9, 2.55, 26.66], [-1.82, 4.13, 24.51], [-0.89, 2.55, 22.38], [-2.77, 2.54, 21.18], [-1.83, 4.06, 19.94], [-0.58, 2.14, 17.79], [-4.56, -0.62, 28.98], [-5.48, -2.21, 27.83], [-3.65, 4.13, 26.66], [-4.56, -0.62, 24.51], [-3.65, 4.13, 22.37], [-5.46, -2.18, 21.18], [-4.51, -0.59, 19.96], [-3.66, 4.2, 17.78], [-4.56, 2.55, 28.98], [-5.48, 0.96, 27.83], [-3.65, 0.96, 26.66], [-4.56, 2.55, 24.51], [-3.66, 0.97, 22.39], [-5.48, 0.96, 21.15], [-4.62, 2.59, 19.95], [-3.32, 1.58, 17.79]], "largest_force_eV_per_A": 0.057}, "run_times": ["structure search with the learned potential PET-MAD and D3 (44 atoms): 112 s on 16 vCPUs (AMD EPYC).", "r²SCAN+rVV10 relaxation of a slab in our DFT code, 4 runs (32 to 44 atoms): 37 to 368 s each on 16 vCPUs (AMD EPYC).", "r²SCAN+rVV10 single point of a slab in our DFT code, 5 runs (12 to 44 atoms): 15 to 185 s each on 16 vCPUs (AMD EPYC, Intel Xeon).", "r²SCAN+rVV10 relaxation of a slab in our DFT code (12 atoms): 139 s on 16 vCPUs (AMD EPYC)."]}